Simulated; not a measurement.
{"formula": "Na2InF5", "space_group": "Cmcm", "property": "effective masses", "method": {"name": "r²SCAN without spin–orbit coupling or phonons, as the bare bands' conductivity masses, averaged over each edge's carriers at 300 K", "program": "The DFT code and BoltzTraP2 26.3.1", "known_error": "We have no test on bands as narrow as its holes', whose masses depend strongly on the functional, and whose real carriers often hop as small polarons, while in our tests the electrons' masses of 12 semiconductors were 8% off HSE06's."}, "notes": ["A carrier's mass is the harmonic mean over directions.", "The distance to the next band is the least at one k-point, among the states within 0.1 eV of the edge.", "Values are capped at 50 mₑ. A heavier mass is only rough, and the interpolation's noise can make it far too light.", "Coordinates of k are in the reciprocal axes of the conventional cell.", "The remaining notes are on the crystal's structure and ground state.", "The gap of a halide in r²SCAN is typically 25 to 35% too narrow, by our tests."], "values": {"electron_mass_mₑ": 0.66, "electron_masses_by_direction_mₑ": {"along a": 0.62, "along c": 0.65, "along b": 0.74}, "electron_density_of_states_mass_mₑ": 0.66, "effective_density_of_conduction_states_at_300_K_per_cm3": 1.3e+19, "conduction_bottom_at": "Γ", "distance_to_the_next_conduction_band_eV": 0.84, "hole_mass_mₑ": 3.9, "hole_masses_by_direction_mₑ": {"along c": 1.3, "along b": "over 50", "along a": "over 50"}, "hole_density_of_states_mass_mₑ": 17, "effective_density_of_valence_states_at_300_K_per_cm3": 1.7e+21, "valence_top_at": "zone-boundary point k = (0.5, 0.5, 0)", "distance_to_the_next_valence_band_eV": 0.06}, "structure": {"cell": {"a": 4.175, "b": 11.259, "c": 10.963}, "sites": [["Na", "8f", 0, 0.1404, 0.0621], ["In", "4c", 0, 0.8248, 0.25], ["F", "4c", 0, 0.284, 0.25], ["F", "8f", 0, 0.0466, 0.62], ["F", "8f", 0, 0.2903, 0.6009]], "relaxed_in": "r²SCAN", "starting_structure": "a calculated one from the Open Quantum Materials Database"}, "ground_state": {"method": "r²SCAN", "program": "dft", "energy_above_hull_meV_per_atom": 27, "magnetic_order": "none"}, "notes_on_the_results": {"notes": ["Holes, whose edge lies at the zone-boundary point k = (0.5, 0.5, 0): 1.31 mₑ along c, 300 along b and 530 along a, with a harmonic mean of 3.90. Their density-of-states mass, with all bands and valleys, is 16.8 mₑ. At the edge's own wavevector, the next band lies 0.21 eV lower. Among the states within 0.1 eV of the edge, that vertical distance falls to about 0.06 eV."]}, "run_times": {"this_property": ["r²SCAN single point with band energies, 5 runs (16 atoms, 48 k-points): from 6 s (bands at 50 k-points) to 25 s (bands at 320 k-points) on 16 vCPUs (Intel Xeon), summing to 66 s.", "BoltzTraP2, band interpolation and Boltzmann transport (16 atoms, 10 bands, 534 irreducible k-points): 5 s on 4 vCPUs (AMD EPYC).", "Together these used 18 vCPU-minutes."]}}